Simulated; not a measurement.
{"formula": "Cu2CdSiTe4", "space_group": "I-42m", "property": "point defect", "of": {"defect": "F on Te's site"}, "method": {"name": "r²SCAN+rVV10 supercell at one k-point, searched from several starting structures in PBEsol, corrected for its size, and set against HSE06's band edges", "program": "VASP 6.6.1, with our DFT code for the band edges and the permittivity, and pydefect 0.10.1 for the correction", "known_error": "Twenty donors' levels were 0.15 eV from measured ones on average, but the seven deeper than 0.1 eV were 0.4 off and the worst 1.4; formation energies were 0.5 eV off for Schottky and Frenkel pairs, nearly all in halides, and a like calculation of neutral oxygen vacancies was 0.8 eV off."}, "notes": ["Charges from +1 to −3 were calculated, in a supercell of 48 atoms whose images lie 11.3 Å apart. There, at one mean-value k-point, away from Γ, VASP relaxed 15 defect structures with PBEsol, and then, with r²SCAN+rVV10, the best at each charge that the defect held. A relaxation stops, often at its first step in the second functional, once it is predicted to gain under 4 meV more in the first or 8 meV in the second, and that gain is counted. One that runs out of steps may have up to 50 meV left. The size correction (after Kumagai and Oba) uses a static permittivity of 12.4 to 12.6 by axis.", "F₂ is taken as no richer than at 1000 K and 1 bar, and all else is at 0 K.", "The remaining notes are on the crystal's structure and ground state.", "r²SCAN+rVV10 puts Cu's and Ag's filled d levels too high, so such a compound's gap is typically 0.6 to 1.1 eV too narrow, and can close.", "With spin–orbit coupling a gap in r²SCAN+rVV10 is usually too narrow, so it needn't be nearer the real one than the gap without."], "caution": "Some of these results are doubtful; see the notes after them.", "structure": {"cell": {"a": 6.116, "c": 11.785}, "sites": [["Cu", "4d", 0, 0.5, 0.25], ["Cd", "2a", 0, 0, 0], ["Si", "2b", 0, 0, 0.5], ["Te", "8i", 0.2299, 0.2299, 0.3652]], "relaxed_in": "r²SCAN+rVV10", "starting_structure": "a calculated one from the Materials Project"}, "values": {"host_band_gap_eV": 1.29, "stable_charges": [1, -1], "transition_levels": [{"charges": "+1/-1", "above_valence_band_eV": 0.96, "below_conduction_band_eV": 0.33}], "formation_energy_with_fermi_level_at_valence_band_top_eV": {"+1": 1.51, "-1": 3.44, "-2": 5.29}, "formation_energy_with_fermi_level_in_mid_gap_eV": 2.16, "growth_for_these_energies": {"favours_the_defect": "most", "chemical_potentials_from_elements_at_0_K_eV": {"F": -4.25, "Te": -0.15}, "in_equilibrium_with": ["the phases into which the crystal would decompose, in its place", "solid CdTe from the Materials Project", "solid Cu₄Si from our own calculations", "solid Cu₃SiTe₄ from Alexandria", "solid SiF₄ from the Materials Project"]}}, "ground_state": {"method": "r²SCAN+rVV10", "program": "our DFT code", "energy_above_hull_meV_per_atom": 8, "magnetic_order": "none"}, "notes_on_the_results": {"notes": ["Aligned by the mean electrostatic potential, HSE06's valence-band top lies 0.43 eV below r²SCAN+rVV10's, and its conduction-band bottom 0.11 eV above r²SCAN+rVV10's, whose gap is 0.75 eV with the supercell's settings. These values leave out spin–orbit coupling, which narrows the ground state's gap by 0.17 eV. Unless it is said below, a deep level stays put while those edges move, so its depth changes by that edge's shift.", "The level (+1/−1) takes more than one electron at once (negative U), and there the charge 0 lies 0.31 eV higher by a hydrogen-like estimate.", "At a charge of +1, it has 1 Si at 1.62 Å, where Te had 1 Si at 2.55 Å, 2 Cu at 2.56 Å and 1 Cd at 2.83 Å (of which 2 Cu are now 3.82 Å away and 1 Cd is now 3.41 Å away), and lies 1.1 Å off the site. At a charge of −1, it has 2 Cu at 2.17 Å and 1 Cd at 2.29 Å, where Te had 1 Si at 2.55 Å, 2 Cu at 2.56 Å and 1 Cd at 2.83 Å (of which 1 Si is now 3.29 Å away), and lies 0.9 Å off the site, and one Cd atom has moved 1.4 Å towards the defect's site.", "These energies put the crystal 8 meV per atom above its competing phases of other formulas, which is within the functional's error, so it is taken as level with them, which narrows the chemical potentials' range or fixes them.", "With the Fermi level at the valence-band top, the formation energy is 7.34 eV at a charge of −3. By these runs that charge is never stable, and in a larger cell the defect may not keep it.", "At a charge of −2, where it isn't stable, the last carriers may be the band's own, which only so small a cell holds near the defect. Only the nearest neighbours are listed, so longer bonds may be left out."]}, "run_times": {"this_property": ["Our DFT code, r²SCAN single point, 2 runs (8 atoms): 11 s (75 k-points) and 17 s (200 k-points) on 4 vCPUs (Intel Xeon).", "Our DFT code, r²SCAN single point with band energies, 3 runs (8 atoms, 5×5×5 k-mesh): from 7 s (bands at 4 k-points) to 17 s (bands at 70 k-points) on 4 vCPUs (AMD EPYC), summing to 32 s.", "Our DFT code, HSE06 single point with band energies (8 atoms, 75 k-points, bands at 3 k-points): 75 s on 16 vCPUs (Intel Xeon).", "Our DFT code, r²SCAN DFPT Γ-point phonons, permittivity and Born charges with their ground state (8 atoms, 200 k-points, further k-points of its own for the field's response): 4.3 min on 4 vCPUs (Intel Xeon 6975P-C).", "pydefect, finite-size charge corrections, 17 runs: 1 to 3 s each on 4 vCPUs, summing to 34 s.", "Its runs, timed or not, include those on the perfect crystal, and any on an element, but not those behind its hull of competing phases."]}}